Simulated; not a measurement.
{"series": "Core levels after adsorption of HfI4 on the metals, nitrides and oxides that meet in selective deposition", "what_changes": "the surface", "about": "These values are gathered from the members' own records, and the series may have further members that aren't given here. A pair of members is compared in the methods that have both. The methods disagree on it if two put it in opposite orders, each by more than any stated margin, and it's otherwise too close to tell if one is within that margin. Signs are counted likewise. A percentage is null where the mean size is within the margin. Agreement between methods doesn't show that they're right.", "quantities": [{"quantity": "Hf 4f7/2 binding energy from the Fermi level, in eV", "methods_and_checks": ["Plane-wave PAW DFT in VASP 6.6.1, as the difference of total energies with and without a core hole, corrected on a surface for the hole's periodic images. Each functional takes the same structure, which r²SCAN+rVV10 in our DFT code relaxed, mostly from a learned potential's proposal. Each element's binding energies are tied to one measured line, so the functionals' agreement on their size shows little, and it's their changes between members that test them. The runs have a frozen core, and on our test molecules r²SCAN's 2p shifts of Al, Si, P and S were on average 6 to 7% larger than all-electron PySCF's, by up to 0.6 eV, and some metals' were off by as large a share or more. A small shift whose initial- and final-state parts nearly cancel can be off by a larger one. A member with unlike atoms of an element gives the sort that its note names. Unless the quantity names an element, that atom can be of another element from one member to the next, as the one that binds comes first. Outside metals each face has its own zero, its vacuum level, so a change of binding energy between faces includes that of their potentials, and spectra wouldn't show it as it stands. Members can differ in their site and coverage, and their own records have the known errors."], "members": [{"member": "bare Cu(111)", "note": "4f7/2 of Hf in HfI4, bonded to 4 I, and to 4 Cu of the surface; its sort is unchecked against measurements", "r²SCAN": 15.83, "RPBE": 15.68, "PBEsol": 15.64}, {"member": "bare Co(0001)", "note": "4f7/2 of Hf in HfI4, bonded to 4 I, and to 3 Co of the surface; its own record has a doubt; its sort is unchecked against measurements", "r²SCAN": 15.48, "RPBE": 15.36, "PBEsol": 15.33}, {"member": "bare Ru(0001)", "note": "4f7/2 of Hf in HfI4, bonded to 4 I, and to 3 Ru of the surface; its own record has a doubt; its sort is unchecked against measurements", "r²SCAN": 15.11, "RPBE": 15.03, "PBEsol": 15.0}, {"member": "Ru(0001), with a quarter layer of O in hcp hollows (2×2)", "note": "4f7/2 of Hf in HfI4, bonded to 4 I, and to O and 2 Ru of the surface; its own record has a doubt; its sort is unchecked against measurements", "r²SCAN": 15.59, "RPBE": 15.42, "PBEsol": 15.35}, {"member": "bare Mo(110)", "note": "4f7/2 of Hf in HfI4, bonded to 4 I, and to 4 Mo of the surface; its own record has a doubt; its sort is unchecked against measurements", "r²SCAN": 15.1, "RPBE": 15.04, "PBEsol": 15.01}, {"member": "Mo(110), with half a layer of O in threefold hollows (2×1)", "note": "4f7/2 of Hf in HfI4, bonded to 4 I, and to 2 O of the surface; its sort is unchecked against measurements", "r²SCAN": 16.13, "RPBE": 15.95, "PBEsol": 15.87}, {"member": "bare W(110)", "note": "4f7/2 of Hf in HfI4, bonded to 4 I, and to 4 W of the surface; its own record has a doubt; its sort is unchecked against measurements", "r²SCAN": 15.01, "RPBE": 14.94, "PBEsol": 14.93}, {"member": "bare TiN(100)", "note": "4f7/2 of Hf in HfI4, bonded to 4 I, and to N of the surface; its sort is unchecked against measurements", "r²SCAN": 15.72, "RPBE": 15.56, "PBEsol": 15.5}, {"member": "TiN(111), with a full layer of O in the places of the next N, and H on one O in three", "note": "4f7/2 of Hf in HfI4, bonded to 4 I, and to O of the surface; its sort is unchecked against measurements", "r²SCAN": 16.66, "RPBE": 16.42, "PBEsol": 16.34}], "agreement": {"margin": 0.1, "all methods": {"on_each_member's_sign": {"agree": 9, "disagree": 0}, "on_each_pair's_order": {"agree": 32, "disagree": 0, "too_close_to_tell": 4}}, "RPBE against r²SCAN": {"on_each_member's_sign": {"agree": 9, "disagree": 0}, "on_each_pair's_order": {"agree": 32, "disagree": 0, "too_close_to_tell": 4}, "mean_difference": -0.137, "mean_absolute_difference_as_percent_of_the_mean_size": 0.9, "mean_absolute_difference_in_changes_between_members_as_percent_of_their_mean_size": 11.2}, "PBEsol against r²SCAN": {"on_each_member's_sign": {"agree": 9, "disagree": 0}, "on_each_pair's_order": {"agree": 32, "disagree": 0, "too_close_to_tell": 4}, "mean_difference": -0.184, "mean_absolute_difference_as_percent_of_the_mean_size": 1.2, "mean_absolute_difference_in_changes_between_members_as_percent_of_their_mean_size": 15.8}}}, {"quantity": "shift from free HfI4's Hf bonded to 4 I, in eV", "methods_and_checks": ["Plane-wave PAW DFT in VASP 6.6.1, as the difference of total energies with and without a core hole, corrected on a surface for the hole's periodic images. Each functional takes the same structure, which r²SCAN+rVV10 in our DFT code relaxed, mostly from a learned potential's proposal. Each element's binding energies are tied to one measured line, so the functionals' agreement on their size shows little, and it's their changes between members that test them. The runs have a frozen core, and on our test molecules r²SCAN's 2p shifts of Al, Si, P and S were on average 6 to 7% larger than all-electron PySCF's, by up to 0.6 eV, and some metals' were off by as large a share or more. A small shift whose initial- and final-state parts nearly cancel can be off by a larger one. A member with unlike atoms of an element gives the sort that its note names. Unless the quantity names an element, that atom can be of another element from one member to the next, as the one that binds comes first. Outside metals each face has its own zero, its vacuum level, so a change of binding energy between faces includes that of their potentials, and spectra wouldn't show it as it stands. Members can differ in their site and coverage, and their own records have the known errors."], "members": [{"member": "bare Cu(111)", "note": "4f7/2 of Hf in HfI4, bonded to 4 I, and to 4 Cu of the surface; counted from free HfI4's Hf bonded to 4 I; its sort is unchecked against measurements", "r²SCAN": -2.61, "RPBE": -2.63, "PBEsol": -2.39}, {"member": "bare Co(0001)", "note": "4f7/2 of Hf in HfI4, bonded to 4 I, and to 3 Co of the surface; counted from free HfI4's Hf bonded to 4 I; its own record has a doubt; its sort is unchecked against measurements", "r²SCAN": -2.8, "RPBE": -2.77, "PBEsol": -2.52}, {"member": "bare Ru(0001)", "note": "4f7/2 of Hf in HfI4, bonded to 4 I, and to 3 Ru of the surface; counted from free HfI4's Hf bonded to 4 I; its own record has a doubt; its sort is unchecked against measurements", "r²SCAN": -3.14, "RPBE": -3.02, "PBEsol": -2.78}, {"member": "Ru(0001), with a quarter layer of O in hcp hollows (2×2)", "note": "4f7/2 of Hf in HfI4, bonded to 4 I, and to O and 2 Ru of the surface; counted from free HfI4's Hf bonded to 4 I; its own record has a doubt; its sort is unchecked against measurements", "r²SCAN": -2.49, "RPBE": -2.48, "PBEsol": -2.31}, {"member": "bare Mo(110)", "note": "4f7/2 of Hf in HfI4, bonded to 4 I, and to 4 Mo of the surface; counted from free HfI4's Hf bonded to 4 I; its own record has a doubt; its sort is unchecked against measurements", "r²SCAN": -3.56, "RPBE": -3.43, "PBEsol": -3.21}, {"member": "Mo(110), with half a layer of O in threefold hollows (2×1)", "note": "4f7/2 of Hf in HfI4, bonded to 4 I, and to 2 O of the surface; counted from free HfI4's Hf bonded to 4 I; its sort is unchecked against measurements", "r²SCAN": -2.07, "RPBE": -2.07, "PBEsol": -1.93}, {"member": "bare W(110)", "note": "4f7/2 of Hf in HfI4, bonded to 4 I, and to 4 W of the surface; counted from free HfI4's Hf bonded to 4 I; its own record has a doubt; its sort is unchecked against measurements", "r²SCAN": -3.37, "RPBE": -3.29, "PBEsol": -3.11}, {"member": "bare TiN(100)", "note": "4f7/2 of Hf in HfI4, bonded to 4 I, and to N of the surface; counted from free HfI4's Hf bonded to 4 I; its sort is unchecked against measurements", "r²SCAN": -4.86, "RPBE": -4.73, "PBEsol": -4.55}, {"member": "TiN(111), with a full layer of O in the places of the next N, and H on one O in three", "note": "4f7/2 of Hf in HfI4, bonded to 4 I, and to O of the surface; counted from free HfI4's Hf bonded to 4 I; its sort is unchecked against measurements", "r²SCAN": -3.15, "RPBE": -3.15, "PBEsol": -3.06}, {"member": "β-Si₃N₄(0001) with 6.0 NH₂ and 6.0 NH per nm²", "note": "4f7/2 of Hf in HfI4, bonded to 4 I, and to N of the surface; counted from free HfI4's Hf bonded to 4 I; its own record has a doubt; its sort is unchecked against measurements. Its energy was slow to settle, probably as electrons drifted into a level that the hole pulls down, so every functional's value may include some or all of that transfer.", "r²SCAN": -2.17, "HSE06": -2.12, "PBEsol": -2.2}, {"member": "hydroxylated α-Al₂O₃(0001), with 15.3 bridging OH per nm²", "note": "4f7/2 of Hf in HfI4, bonded to 4 I, and to 3 O of the surface; counted from free HfI4's Hf bonded to 4 I; its sort is unchecked against measurements", "r²SCAN": -2.06, "HSE06": -2.08, "PBEsol": -2.09}, {"member": "hydroxylated monoclinic HfO₂(-111), with 2.3 terminal OH and 2.3 bridging OH per nm²", "note": "4f7/2 of Hf in HfI4, bonded to 4 I, and to O of the surface; counted from free HfI4's Hf bonded to 4 I; its sort is unchecked against measurements", "r²SCAN": -1.18, "HSE06": -1.17, "PBEsol": -1.21}, {"member": "amorphous SiO₂ with 4.1 OH per nm²", "note": "4f7/2 of Hf in HfI4, bonded to 4 I, and to 2 O of the surface; counted from free HfI4's Hf bonded to 4 I; its sort is unchecked against measurements", "r²SCAN": -0.95, "HSE06": -0.94, "PBEsol": -1.04}, {"member": "α-cristobalite SiO₂(101) with 4.9 single silanols per nm²", "note": "4f7/2 of Hf in HfI4, bonded to 4 I, and to O of the surface; counted from free HfI4's Hf bonded to 4 I; its sort is unchecked against measurements", "r²SCAN": -0.57, "HSE06": -0.56, "PBEsol": -0.6}, {"member": "amorphous SiO₂ with 4.1 Si–CH₃ per nm²", "note": "4f7/2 of Hf in HfI4, bonded to 4 I, and to 2 O of the surface; counted from free HfI4's Hf bonded to 4 I; its sort is unchecked against measurements", "r²SCAN": -1.5, "HSE06": -1.48, "PBEsol": -1.56}], "agreement": {"margin": 0.1, "all methods": {"on_each_member's_sign": {"agree": 15, "disagree": 0}, "on_each_pair's_order": {"agree": 98, "disagree": 0, "too_close_to_tell": 7}}, "PBEsol against r²SCAN": {"on_each_member's_sign": {"agree": 15, "disagree": 0}, "on_each_pair's_order": {"agree": 99, "disagree": 0, "too_close_to_tell": 6}, "mean_difference": 0.128, "mean_absolute_difference_as_percent_of_the_mean_size": 6.7, "mean_absolute_difference_in_changes_between_members_as_percent_of_their_mean_size": 14.6}, "RPBE against r²SCAN": {"on_each_member's_sign": {"agree": 9, "disagree": 0}, "on_each_pair's_order": {"agree": 35, "disagree": 0, "too_close_to_tell": 1}, "mean_difference": 0.0533, "mean_absolute_difference_as_percent_of_the_mean_size": 1.9, "mean_absolute_difference_in_changes_between_members_as_percent_of_their_mean_size": 8.0}, "HSE06 against r²SCAN": {"on_each_member's_sign": {"agree": 6, "disagree": 0}, "on_each_pair's_order": {"agree": 14, "disagree": 0, "too_close_to_tell": 1}, "mean_difference": 0.0133, "mean_absolute_difference_as_percent_of_the_mean_size": 1.4, "mean_absolute_difference_in_changes_between_members_as_percent_of_their_mean_size": 3.3}}}, {"quantity": "I 3d5/2 binding energy from the Fermi level, in eV", "methods_and_checks": ["Plane-wave PAW DFT in VASP 6.6.1, as the difference of total energies with and without a core hole, corrected on a surface for the hole's periodic images. Each functional takes the same structure, which r²SCAN+rVV10 in our DFT code relaxed, mostly from a learned potential's proposal. Each element's binding energies are tied to one measured line, so the functionals' agreement on their size shows little, and it's their changes between members that test them. The runs have a frozen core, and on our test molecules r²SCAN's 2p shifts of Al, Si, P and S were on average 6 to 7% larger than all-electron PySCF's, by up to 0.6 eV, and some metals' were off by as large a share or more. A small shift whose initial- and final-state parts nearly cancel can be off by a larger one. A member with unlike atoms of an element gives the sort that its note names. Unless the quantity names an element, that atom can be of another element from one member to the next, as the one that binds comes first. Outside metals each face has its own zero, its vacuum level, so a change of binding energy between faces includes that of their potentials, and spectra wouldn't show it as it stands. Members can differ in their site and coverage, and their own records have the known errors."], "members": [{"member": "bare Cu(111)", "note": "3d5/2 of I in HfI4, bonded to Hf, and to 3 Cu of the surface; its sort is unchecked against measurements", "r²SCAN": 619.85, "RPBE": 619.9, "PBEsol": 619.87}, {"member": "bare Co(0001)", "note": "3d5/2 of I in HfI4, bonded to Hf, and to 3 Co of the surface; its sort is unchecked against measurements", "r²SCAN": 620.02, "RPBE": 620.01, "PBEsol": 620.0}, {"member": "bare Ru(0001)", "note": "3d5/2 of I in HfI4, bonded to Hf, and to 3 Ru of the surface; its own record has a doubt; its sort is unchecked against measurements", "r²SCAN": 620.31, "RPBE": 620.34, "PBEsol": 620.33}, {"member": "Ru(0001), with a quarter layer of O in hcp hollows (2×2)", "note": "3d5/2 of I in HfI4, bonded to Hf, and to 3 Ru of the surface; its own record has a doubt; its sort is unchecked against measurements", "r²SCAN": 620.01, "RPBE": 620.08, "PBEsol": 620.08}, {"member": "bare Mo(110)", "note": "3d5/2 of I in HfI4, bonded to Hf, and to 3 Mo of the surface; its own record has a doubt; its sort is unchecked against measurements", "r²SCAN": 620.55, "RPBE": 620.56, "PBEsol": 620.54}, {"member": "Mo(110), with half a layer of O in threefold hollows (2×1)", "note": "3d5/2 of I in HfI4, bonded to Hf, and to 3 Mo of the surface; its sort is unchecked against measurements", "r²SCAN": 619.79, "RPBE": 619.86, "PBEsol": 619.87}, {"member": "bare W(110)", "note": "3d5/2 of I in HfI4, bonded to Hf, and to 3 W of the surface; its own record has a doubt; its sort is unchecked against measurements", "r²SCAN": 620.49, "RPBE": 620.51, "PBEsol": 620.49}, {"member": "bare TiN(100)", "note": "3d5/2 of I in HfI4, bonded to Hf, and to Ti of the surface; its sort is unchecked against measurements", "r²SCAN": 620.24, "RPBE": 620.23, "PBEsol": 620.19}, {"member": "TiN(111), with a full layer of O in the places of the next N, and H on one O in three", "note": "3d5/2 of I in HfI4, bonded to Hf; its sort is unchecked against measurements", "r²SCAN": 619.39, "RPBE": 619.43, "PBEsol": 619.41}], "agreement": {"margin": 0.1, "all methods": {"on_each_member's_sign": {"agree": 9, "disagree": 0}, "on_each_pair's_order": {"agree": 32, "disagree": 0, "too_close_to_tell": 4}}, "RPBE against r²SCAN": {"on_each_member's_sign": {"agree": 9, "disagree": 0}, "on_each_pair's_order": {"agree": 32, "disagree": 0, "too_close_to_tell": 4}, "mean_difference": 0.03, "mean_absolute_difference_as_percent_of_the_mean_size": 0.0, "mean_absolute_difference_in_changes_between_members_as_percent_of_their_mean_size": 8.4}, "PBEsol against r²SCAN": {"on_each_member's_sign": {"agree": 9, "disagree": 0}, "on_each_pair's_order": {"agree": 32, "disagree": 0, "too_close_to_tell": 4}, "mean_difference": 0.0144, "mean_absolute_difference_as_percent_of_the_mean_size": 0.0, "mean_absolute_difference_in_changes_between_members_as_percent_of_their_mean_size": 11.0}}}, {"quantity": "shift from free HfI4's I bonded to Hf, in eV", "methods_and_checks": ["Plane-wave PAW DFT in VASP 6.6.1, as the difference of total energies with and without a core hole, corrected on a surface for the hole's periodic images. Each functional takes the same structure, which r²SCAN+rVV10 in our DFT code relaxed, mostly from a learned potential's proposal. Each element's binding energies are tied to one measured line, so the functionals' agreement on their size shows little, and it's their changes between members that test them. The runs have a frozen core, and on our test molecules r²SCAN's 2p shifts of Al, Si, P and S were on average 6 to 7% larger than all-electron PySCF's, by up to 0.6 eV, and some metals' were off by as large a share or more. A small shift whose initial- and final-state parts nearly cancel can be off by a larger one. A member with unlike atoms of an element gives the sort that its note names. Unless the quantity names an element, that atom can be of another element from one member to the next, as the one that binds comes first. Outside metals each face has its own zero, its vacuum level, so a change of binding energy between faces includes that of their potentials, and spectra wouldn't show it as it stands. Members can differ in their site and coverage, and their own records have the known errors."], "members": [{"member": "bare Cu(111)", "note": "3d5/2 of I in HfI4, bonded to Hf, and to 3 Cu of the surface; counted from free HfI4's I bonded to Hf; its sort is unchecked against measurements", "r²SCAN": -1.6, "RPBE": -1.72, "PBEsol": -1.53}, {"member": "bare Co(0001)", "note": "3d5/2 of I in HfI4, bonded to Hf, and to 3 Co of the surface; counted from free HfI4's I bonded to Hf; its sort is unchecked against measurements", "r²SCAN": -1.27, "RPBE": -1.43, "PBEsol": -1.21}, {"member": "bare Ru(0001)", "note": "3d5/2 of I in HfI4, bonded to Hf, and to 3 Ru of the surface; counted from free HfI4's I bonded to Hf; its own record has a doubt; its sort is unchecked against measurements", "r²SCAN": -0.94, "RPBE": -1.02, "PBEsol": -0.81}, {"member": "Ru(0001), with a quarter layer of O in hcp hollows (2×2)", "note": "3d5/2 of I in HfI4, bonded to Hf, and to 3 Ru of the surface; counted from free HfI4's I bonded to Hf; its own record has a doubt; its sort is unchecked against measurements", "r²SCAN": -1.08, "RPBE": -1.13, "PBEsol": -0.93}, {"member": "bare Mo(110)", "note": "3d5/2 of I in HfI4, bonded to Hf, and to 3 Mo of the surface; counted from free HfI4's I bonded to Hf; its own record has a doubt; its sort is unchecked against measurements", "r²SCAN": -1.11, "RPBE": -1.22, "PBEsol": -1.04}, {"member": "Mo(110), with half a layer of O in threefold hollows (2×1)", "note": "3d5/2 of I in HfI4, bonded to Hf, and to 3 Mo of the surface; counted from free HfI4's I bonded to Hf; its sort is unchecked against measurements", "r²SCAN": -1.42, "RPBE": -1.47, "PBEsol": -1.3}, {"member": "bare W(110)", "note": "3d5/2 of I in HfI4, bonded to Hf, and to 3 W of the surface; counted from free HfI4's I bonded to Hf; its own record has a doubt; its sort is unchecked against measurements", "r²SCAN": -0.89, "RPBE": -1.03, "PBEsol": -0.91}, {"member": "bare TiN(100)", "note": "3d5/2 of I in HfI4, bonded to Hf, and to Ti of the surface; counted from free HfI4's I bonded to Hf; its sort is unchecked against measurements", "r²SCAN": -3.35, "RPBE": -3.37, "PBEsol": -3.22}, {"member": "TiN(111), with a full layer of O in the places of the next N, and H on one O in three", "note": "3d5/2 of I in HfI4, bonded to Hf; counted from free HfI4's I bonded to Hf; its sort is unchecked against measurements", "r²SCAN": -3.43, "RPBE": -3.45, "PBEsol": -3.35}, {"member": "β-Si₃N₄(0001) with 6.0 NH₂ and 6.0 NH per nm²", "note": "3d5/2 of I in HfI4, bonded to Hf; counted from free HfI4's I bonded to Hf; its sort is unchecked against measurements", "r²SCAN": -2.89, "HSE06": -2.9, "PBEsol": -2.84}, {"member": "hydroxylated α-Al₂O₃(0001), with 15.3 bridging OH per nm²", "note": "3d5/2 of I in HfI4, bonded to Hf; counted from free HfI4's I bonded to Hf; its sort is unchecked against measurements", "r²SCAN": -3.45, "HSE06": -3.5, "PBEsol": -3.35}, {"member": "hydroxylated monoclinic HfO₂(-111), with 2.3 terminal OH and 2.3 bridging OH per nm²", "note": "3d5/2 of I in HfI4, bonded to Hf, and to Hf of the surface; counted from free HfI4's I bonded to Hf; its sort is unchecked against measurements", "r²SCAN": -1.58, "HSE06": -1.57, "PBEsol": -1.57}, {"member": "amorphous SiO₂ with 4.1 OH per nm²", "note": "3d5/2 of I in HfI4, bonded to Hf; the mean of 2 at -2.10 and 2 at -1.58 in r²SCAN; counted from free HfI4's I bonded to Hf; its sort is unchecked against measurements", "r²SCAN": -1.84, "HSE06": -1.85, "PBEsol": -1.85}, {"member": "α-cristobalite SiO₂(101) with 4.9 single silanols per nm²", "note": "3d5/2 of I in HfI4, bonded to Hf; counted from free HfI4's I bonded to Hf; its sort is unchecked against measurements", "r²SCAN": -1.06, "HSE06": -1.08, "PBEsol": -1.07}, {"member": "amorphous SiO₂ with 4.1 Si–CH₃ per nm²", "note": "3d5/2 of I in HfI4, bonded to Hf; counted from free HfI4's I bonded to Hf; its sort is unchecked against measurements", "r²SCAN": -2.51, "HSE06": -2.52, "PBEsol": -2.49}], "agreement": {"margin": 0.1, "all methods": {"on_each_member's_sign": {"agree": 15, "disagree": 0}, "on_each_pair's_order": {"agree": 95, "disagree": 0, "too_close_to_tell": 10}}, "PBEsol against r²SCAN": {"on_each_member's_sign": {"agree": 15, "disagree": 0}, "on_each_pair's_order": {"agree": 95, "disagree": 0, "too_close_to_tell": 10}, "mean_difference": 0.0633, "mean_absolute_difference_as_percent_of_the_mean_size": 3.6, "mean_absolute_difference_in_changes_between_members_as_percent_of_their_mean_size": 6.1}, "RPBE against r²SCAN": {"on_each_member's_sign": {"agree": 9, "disagree": 0}, "on_each_pair's_order": {"agree": 31, "disagree": 0, "too_close_to_tell": 5}, "mean_difference": -0.0833, "mean_absolute_difference_as_percent_of_the_mean_size": 5.0, "mean_absolute_difference_in_changes_between_members_as_percent_of_their_mean_size": 6.0}, "HSE06 against r²SCAN": {"on_each_member's_sign": {"agree": 6, "disagree": 0}, "on_each_pair's_order": {"agree": 15, "disagree": 0}, "mean_difference": -0.015, "mean_absolute_difference_as_percent_of_the_mean_size": 0.8, "mean_absolute_difference_in_changes_between_members_as_percent_of_their_mean_size": 2.0}}}, {"quantity": "shift from the substrate's own line, of a surface atom that the species has changed, in eV", "methods_and_checks": ["Plane-wave PAW DFT in VASP 6.6.1, as the difference of total energies with and without a core hole, corrected on a surface for the hole's periodic images. Each functional takes the same structure, which r²SCAN+rVV10 in our DFT code relaxed, mostly from a learned potential's proposal. Each element's binding energies are tied to one measured line, so the functionals' agreement on their size shows little, and it's their changes between members that test them. The runs have a frozen core, and on our test molecules r²SCAN's 2p shifts of Al, Si, P and S were on average 6 to 7% larger than all-electron PySCF's, by up to 0.6 eV, and some metals' were off by as large a share or more. A small shift whose initial- and final-state parts nearly cancel can be off by a larger one. A member with unlike atoms of an element gives the sort that its note names. Unless the quantity names an element, that atom can be of another element from one member to the next, as the one that binds comes first. Outside metals each face has its own zero, its vacuum level, so a change of binding energy between faces includes that of their potentials, and spectra wouldn't show it as it stands. Members can differ in their site and coverage, and their own records have the known errors."], "members": [{"member": "bare Cu(111)", "note": "2p3/2 of surface Cu bonded to 9 Cu, and to Hf of the species; its sort is unchecked against measurements", "r²SCAN": 0.58, "RPBE": 0.56, "PBEsol": 0.55}, {"member": "bare Co(0001)", "note": "2p3/2 of surface Co bonded to 9 Co, and to Hf of the species; its own record has a doubt; its sort is unchecked against measurements", "r²SCAN": 0.11, "RPBE": 0.07, "PBEsol": 0.06}, {"member": "bare Ru(0001)", "note": "3d5/2 of surface Ru bonded to 9 Ru, and to Hf of the species; its own record has a doubt; its sort is unchecked against measurements", "r²SCAN": -0.55, "RPBE": -0.52, "PBEsol": -0.52}, {"member": "Ru(0001), with a quarter layer of O in hcp hollows (2×2)", "note": "3d5/2 of surface Ru bonded to 9 Ru, and to I of the species; its own record has a doubt; its sort is unchecked against measurements", "r²SCAN": -0.43, "RPBE": -0.4, "PBEsol": -0.37}, {"member": "bare Mo(110)", "note": "3d5/2 of surface Mo bonded to 10 Mo, and to Hf and I of the species; its own record has a doubt; its sort is unchecked against measurements", "r²SCAN": -0.25, "RPBE": -0.25, "PBEsol": -0.25}, {"member": "Mo(110), with half a layer of O in threefold hollows (2×1)", "note": "3d5/2 of surface Mo bonded to O and 10 Mo, and to I of the species; its sort is unchecked against measurements", "r²SCAN": 0.13, "RPBE": 0.09, "PBEsol": 0.09}, {"member": "bare W(110)", "note": "4f7/2 of surface W bonded to 10 W, and to Hf and I of the species; its own record has a doubt; its sort is unchecked against measurements", "r²SCAN": -0.34, "RPBE": -0.32, "PBEsol": -0.31}, {"member": "bare TiN(100)", "note": "2p3/2 of surface Ti bonded to 5 N, and to I of the species; its sort is unchecked against measurements", "r²SCAN": 0.02, "RPBE": 0.0, "PBEsol": 0.01}, {"member": "β-Si₃N₄(0001) with 6.0 NH₂ and 6.0 NH per nm²", "note": "1s of surface N bonded to 2 H and Si, and to Hf of the species; its sort is unchecked against measurements", "r²SCAN": 2.51, "HSE06": 2.59, "PBEsol": 2.32}, {"member": "hydroxylated α-Al₂O₃(0001), with 15.3 bridging OH per nm²", "note": "1s of surface O bonded to H and 2 Al, and to Hf of the species; its sort is unchecked against measurements", "r²SCAN": 1.91, "HSE06": 1.94, "PBEsol": 1.77}, {"member": "hydroxylated monoclinic HfO₂(-111), with 2.3 terminal OH and 2.3 bridging OH per nm²", "note": "4f7/2 of surface Hf bonded to 6 O, and to I of the species; its sort is unchecked against measurements", "r²SCAN": 0.17, "HSE06": 0.2, "PBEsol": 0.15}, {"member": "amorphous SiO₂ with 4.1 OH per nm²", "note": "1s of surface O bonded to H and Si, and to Hf of the species; its sort is unchecked against measurements", "r²SCAN": 0.37, "HSE06": 0.41, "PBEsol": 0.31}, {"member": "α-cristobalite SiO₂(101) with 4.9 single silanols per nm²", "note": "1s of surface O bonded to H and Si, and to Hf of the species; its sort is unchecked against measurements", "r²SCAN": 1.15, "HSE06": 1.19, "PBEsol": 1.06}, {"member": "amorphous SiO₂ with 4.1 Si–CH₃ per nm²", "note": "1s of surface O bonded to 2 Si, and to Hf of the species; its sort is unchecked against measurements", "r²SCAN": 0.45, "HSE06": 0.5, "PBEsol": 0.43}], "agreement": {"margin": 0.1, "all methods": {"on_each_member's_sign": {"agree": 11, "disagree": 0, "too_close_to_tell": 3}, "on_each_pair's_order": {"agree": 83, "disagree": 0, "too_close_to_tell": 8}}, "PBEsol against r²SCAN": {"on_each_member's_sign": {"agree": 11, "disagree": 0, "too_close_to_tell": 3}, "on_each_pair's_order": {"agree": 83, "disagree": 0, "too_close_to_tell": 8}, "mean_difference": -0.0379, "mean_absolute_difference_as_percent_of_the_mean_size": 8.6, "mean_absolute_difference_in_changes_between_members_as_percent_of_their_mean_size": 7.9}, "RPBE against r²SCAN": {"on_each_member's_sign": {"agree": 5, "disagree": 0, "too_close_to_tell": 3}, "on_each_pair's_order": {"agree": 23, "disagree": 0, "too_close_to_tell": 5}, "mean_difference": -0.005, "mean_absolute_difference_as_percent_of_the_mean_size": 8.3, "mean_absolute_difference_in_changes_between_members_as_percent_of_their_mean_size": 7.9}, "HSE06 against r²SCAN": {"on_each_member's_sign": {"agree": 6, "disagree": 0}, "on_each_pair's_order": {"agree": 14, "disagree": 0, "too_close_to_tell": 1}, "mean_difference": 0.045, "mean_absolute_difference_as_percent_of_the_mean_size": 4.1, "mean_absolute_difference_in_changes_between_members_as_percent_of_their_mean_size": 1.8}}}, {"quantity": "Hf 4f7/2 binding energy from the clean face's vacuum level, in eV", "methods_and_checks": ["Plane-wave PAW DFT in VASP 6.6.1, as the difference of total energies with and without a core hole, corrected on a surface for the hole's periodic images. Each functional takes the same structure, which r²SCAN+rVV10 in our DFT code relaxed, mostly from a learned potential's proposal. Each element's binding energies are tied to one measured line, so the functionals' agreement on their size shows little, and it's their changes between members that test them. The runs have a frozen core, and on our test molecules r²SCAN's 2p shifts of Al, Si, P and S were on average 6 to 7% larger than all-electron PySCF's, by up to 0.6 eV, and some metals' were off by as large a share or more. A small shift whose initial- and final-state parts nearly cancel can be off by a larger one. A member with unlike atoms of an element gives the sort that its note names. Unless the quantity names an element, that atom can be of another element from one member to the next, as the one that binds comes first. Outside metals each face has its own zero, its vacuum level, so a change of binding energy between faces includes that of their potentials, and spectra wouldn't show it as it stands. Members can differ in their site and coverage, and their own records have the known errors."], "members": [{"member": "β-Si₃N₄(0001) with 6.0 NH₂ and 6.0 NH per nm²", "note": "4f7/2 of Hf in HfI4, bonded to 4 I, and to N of the surface; its own record has a doubt; its sort is unchecked against measurements. Its energy was slow to settle, probably as electrons drifted into a level that the hole pulls down, so every functional's value may include some or all of that transfer.", "r²SCAN": 21.13, "HSE06": 21.22, "PBEsol": 20.76}, {"member": "hydroxylated α-Al₂O₃(0001), with 15.3 bridging OH per nm²", "note": "4f7/2 of Hf in HfI4, bonded to 4 I, and to 3 O of the surface; its sort is unchecked against measurements", "r²SCAN": 21.23, "HSE06": 21.25, "PBEsol": 20.87}, {"member": "hydroxylated monoclinic HfO₂(-111), with 2.3 terminal OH and 2.3 bridging OH per nm²", "note": "4f7/2 of Hf in HfI4, bonded to 4 I, and to O of the surface; its sort is unchecked against measurements", "r²SCAN": 22.11, "HSE06": 22.17, "PBEsol": 21.74}, {"member": "amorphous SiO₂ with 4.1 OH per nm²", "note": "4f7/2 of Hf in HfI4, bonded to 4 I, and to 2 O of the surface; its sort is unchecked against measurements", "r²SCAN": 22.34, "HSE06": 22.4, "PBEsol": 21.92}, {"member": "α-cristobalite SiO₂(101) with 4.9 single silanols per nm²", "note": "4f7/2 of Hf in HfI4, bonded to 4 I, and to O of the surface; its sort is unchecked against measurements", "r²SCAN": 22.72, "HSE06": 22.78, "PBEsol": 22.35}, {"member": "amorphous SiO₂ with 4.1 Si–CH₃ per nm²", "note": "4f7/2 of Hf in HfI4, bonded to 4 I, and to 2 O of the surface; its sort is unchecked against measurements", "r²SCAN": 21.79, "HSE06": 21.86, "PBEsol": 21.4}], "agreement": {"margin": 0.1, "all methods": {"on_each_member's_sign": {"agree": 6, "disagree": 0}, "on_each_pair's_order": {"agree": 14, "disagree": 0, "too_close_to_tell": 1}}, "HSE06 against r²SCAN": {"on_each_member's_sign": {"agree": 6, "disagree": 0}, "on_each_pair's_order": {"agree": 14, "disagree": 0, "too_close_to_tell": 1}, "mean_difference": 0.06, "mean_absolute_difference_as_percent_of_the_mean_size": 0.3, "mean_absolute_difference_in_changes_between_members_as_percent_of_their_mean_size": 3.3}, "PBEsol against r²SCAN": {"on_each_member's_sign": {"agree": 6, "disagree": 0}, "on_each_pair's_order": {"agree": 14, "disagree": 0, "too_close_to_tell": 1}, "mean_difference": -0.38, "mean_absolute_difference_as_percent_of_the_mean_size": 1.7, "mean_absolute_difference_in_changes_between_members_as_percent_of_their_mean_size": 3.1}}}, {"quantity": "I 3d5/2 binding energy from the clean face's vacuum level, in eV", "methods_and_checks": ["Plane-wave PAW DFT in VASP 6.6.1, as the difference of total energies with and without a core hole, corrected on a surface for the hole's periodic images. Each functional takes the same structure, which r²SCAN+rVV10 in our DFT code relaxed, mostly from a learned potential's proposal. Each element's binding energies are tied to one measured line, so the functionals' agreement on their size shows little, and it's their changes between members that test them. The runs have a frozen core, and on our test molecules r²SCAN's 2p shifts of Al, Si, P and S were on average 6 to 7% larger than all-electron PySCF's, by up to 0.6 eV, and some metals' were off by as large a share or more. A small shift whose initial- and final-state parts nearly cancel can be off by a larger one. A member with unlike atoms of an element gives the sort that its note names. Unless the quantity names an element, that atom can be of another element from one member to the next, as the one that binds comes first. Outside metals each face has its own zero, its vacuum level, so a change of binding energy between faces includes that of their potentials, and spectra wouldn't show it as it stands. Members can differ in their site and coverage, and their own records have the known errors."], "members": [{"member": "β-Si₃N₄(0001) with 6.0 NH₂ and 6.0 NH per nm²", "note": "3d5/2 of I in HfI4, bonded to Hf; its sort is unchecked against measurements", "r²SCAN": 623.41, "HSE06": 623.44, "PBEsol": 623.48}, {"member": "hydroxylated α-Al₂O₃(0001), with 15.3 bridging OH per nm²", "note": "3d5/2 of I in HfI4, bonded to Hf; its sort is unchecked against measurements", "r²SCAN": 622.84, "HSE06": 622.84, "PBEsol": 622.97}, {"member": "hydroxylated monoclinic HfO₂(-111), with 2.3 terminal OH and 2.3 bridging OH per nm²", "note": "3d5/2 of I in HfI4, bonded to Hf, and to Hf of the surface; its sort is unchecked against measurements", "r²SCAN": 624.72, "HSE06": 624.78, "PBEsol": 624.75}, {"member": "amorphous SiO₂ with 4.1 OH per nm²", "note": "3d5/2 of I in HfI4, bonded to Hf; the mean of 2 at 624.20 and 2 at 624.72 in r²SCAN; its sort is unchecked against measurements", "r²SCAN": 624.46, "HSE06": 624.49, "PBEsol": 624.47}, {"member": "α-cristobalite SiO₂(101) with 4.9 single silanols per nm²", "note": "3d5/2 of I in HfI4, bonded to Hf; its sort is unchecked against measurements", "r²SCAN": 625.23, "HSE06": 625.26, "PBEsol": 625.25}, {"member": "amorphous SiO₂ with 4.1 Si–CH₃ per nm²", "note": "3d5/2 of I in HfI4, bonded to Hf; its sort is unchecked against measurements", "r²SCAN": 623.79, "HSE06": 623.82, "PBEsol": 623.83}], "agreement": {"margin": 0.1, "all methods": {"on_each_member's_sign": {"agree": 6, "disagree": 0}, "on_each_pair's_order": {"agree": 15, "disagree": 0}}, "HSE06 against r²SCAN": {"on_each_member's_sign": {"agree": 6, "disagree": 0}, "on_each_pair's_order": {"agree": 15, "disagree": 0}, "mean_difference": 0.03, "mean_absolute_difference_as_percent_of_the_mean_size": 0.0, "mean_absolute_difference_in_changes_between_members_as_percent_of_their_mean_size": 1.8}, "PBEsol against r²SCAN": {"on_each_member's_sign": {"agree": 6, "disagree": 0}, "on_each_pair's_order": {"agree": 15, "disagree": 0}, "mean_difference": 0.05, "mean_absolute_difference_as_percent_of_the_mean_size": 0.0, "mean_absolute_difference_in_changes_between_members_as_percent_of_their_mean_size": 4.6}}}]}